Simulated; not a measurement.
{"formula": "BaCaZr8(PO4)12", "space_group": "P-1", "property": "band gap", "method": {"name": "HSE06, without phonons or spin–orbit coupling, but for the values that name the coupling", "program": "dft"}, "notes": ["Whether the gap is direct is left open, since the calculated cell is nearly 2 copies of a smaller one, whose bands it folds together."], "values": {"band_gap_eV": 6.31, "gap_type": null, "least_direct_gap_eV": null, "band_gap_with_spin_orbit_eV": 6.3}, "structure": {"cell": {"a": 8.738, "b": 9.309, "c": 12.754, "alpha": 94.99, "beta": 90, "gamma": 90.07}, "sites": [["Ba", "1a", 0, 0, 0], ["Ca", "1h", 0.5, 0.5, 0.5], ["Zr", "2i", -0.0012, 0.2839, 0.3542], ["Zr", "2i", 0.0038, 0.3029, 0.8442], ["Zr", "2i", 0.4954, 0.7953, 0.3559], ["Zr", "2i", 0.5014, 0.7929, 0.8571], ["P", "2i", 0.1354, 0.3455, 0.1073], ["P", "2i", 0.1496, 0.6311, 0.3953], ["P", "2i", 0.2187, 0.0033, 0.7519], ["P", "2i", 0.2919, 0.5045, 0.7391], ["P", "2i", 0.3506, 0.8579, 0.1082], ["P", "2i", 0.3613, 0.1454, 0.3931], ["O", "2i", 0.0422, 0.2685, 0.1876], ["O", "2i", 0.0509, 0.6874, 0.4884], ["O", "2i", 0.0948, 0.2767, -0.0036], ["O", "2i", 0.0944, 0.5055, 0.1126], ["O", "2i", 0.0936, 0.0933, 0.812], ["O", "2i", 0.1003, 0.7069, 0.2989], ["O", "2i", 0.138, 0.4676, 0.3726], ["O", "2i", 0.1436, 0.8895, 0.6755], ["O", "2i", 0.1824, 0.8106, 0.0932], ["O", "2i", 0.1872, 0.5798, 0.6656], ["O", "2i", 0.19, 0.1623, 0.3757], ["O", "2i", 0.2008, 0.3954, 0.7975], ["O", "2i", 0.3066, 0.3291, 0.1262], ["O", "2i", 0.3151, 0.9339, 0.8342], ["O", "2i", 0.314, 0.1034, 0.6882], ["O", "2i", 0.3201, 0.6656, 0.42], ["O", "2i", 0.354, 0.023, 0.1167], ["O", "2i", 0.3687, 0.6137, 0.8184], ["O", "2i", 0.4151, 0.423, 0.6698], ["O", "2i", 0.3949, 0.9859, 0.4064], ["O", "2i", 0.4118, 0.7977, 0.2083], ["O", "2i", 0.4111, 0.24, 0.4932], ["O", "2i", 0.445, 0.7982, 0.0136], ["O", "2i", 0.4537, 0.1982, 0.3025]], "relaxed_in": "r²SCAN", "starting_structure": "a calculated one from the Materials Project"}, "ground_state": {"method": "r²SCAN", "program": "dft", "energy_above_hull_meV_per_atom": 2, "band_gap_eV": 5.1, "magnetic_order": "none"}, "notes_on_the_results": {"notes": ["The gap with spin–orbit coupling is HSE06's, less the 0.01 eV that the coupling takes from the gap in r²SCAN on this structure."], "on_the_method": {"known_error": "In our tests on 19 crystals other than halides to which it gave over 6 eV, HSE06 missed the measured gap, mostly an edge of absorption, by 0.65 eV on average, and was usually too narrow."}}, "run_times": {"this_property": ["HSE06 single point with band energies (70 atoms, 4 k-points, bands at 5 k-points): 84 s on 32 vCPUs (Intel Xeon).", "r²SCAN+SOC single point with band energies (70 atoms, 12 k-points, with a search for the band edges over many further k-points): 2.2 min on 16 vCPUs (Intel Xeon).", "Together these used 79 vCPU-minutes.", "Of these, the runs added for a study of the band edges with spin–orbit coupling (methods run: r²SCAN+SOC) used 35 vCPU-minutes.", "A calculation may also rest on runs that weren't added for it."]}}